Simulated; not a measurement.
{"formula": "Bi2CdGeO6", "space_group": "P2_1/c", "property": "relaxed structure and formation energy", "method": {"name": "r²SCAN", "program": "dft", "known_error": "On oxides and halides in our tests, it missed measured formation enthalpies by 0.07 eV per atom and volumes by 1% on average. Its competing phases and elements may have used any of our builds. Put on one zero, their energies agreed within 0.13 meV per atom in nine of ten, but about one magnetic run in fifty ended in another state."}, "notes": ["The values with spin–orbit coupling rest on a further run, with no atom moved. All the others leave it out. In our tests on four compounds of Pb, formation energies lay 0.12 eV per atom below measured enthalpies on average without the coupling, and 0.03 below with it.", "The hull is built from a list of measured and predicted phases of these elements, in the same method. Most of those were relaxed by a learned potential and then loosely by DFT, which in a few left the potential's cell as it was.", "Without spin–orbit coupling, which lowers free atoms of Tl, Pb, Bi and Po, the cohesive energy is too high.", "A label such as Bi1 counts that element's sites, in the structure's order.", "With spin–orbit coupling a gap in r²SCAN is usually too narrow, so it needn't be nearer the real one than the gap without."], "caution": "Some of these results are doubtful; see the notes after them.", "values": {"formation_energy_eV_per_atom": -1.494, "energy_above_hull_meV_per_atom": 0, "cohesive_energy_eV_per_atom": 4.15, "band_gap_eV": 2.59, "gap_is_direct": true, "least_direct_gap_eV": 2.59, "density_g_per_cm3": 7.68, "volume_Å3_per_atom": 15.11, "magnetic_order": "none", "formation_energy_with_spin_orbit_eV_per_atom": -1.404, "band_gap_with_spin_orbit_eV": 2.42, "least_direct_gap_with_spin_orbit_eV": 2.42, "dimensions_of_bonding": 3, "is_polar": false, "nearest_neighbours_Å": {"Ge–O": 1.75, "Bi–O": 2.12, "Cd–O": 2.21}, "neighbours": {"Bi1": "5 O at 2.12 to 2.43 Å", "Bi2": "6 O (5 at 2.18 to 2.61 and 1 at 2.99 Å)", "Cd": "6 O at 2.21 to 2.56 Å", "Ge": "4 O (1 at 1.75, 2 at 1.76 and 1 at 1.77 Å) [GeO₄ tetrahedron, angles 105 to 112°]", "O1 and O2": "1 Ge at 1.76 to 1.77 Å and 2 Bi at 2.18 to 2.43 Å", "O3": "1 Ge at 1.76 Å, 1 Cd at 2.29 Å and 1 Bi at 2.43 Å", "O4": "1 Ge at 1.75 Å, 1 Cd at 2.24 Å (Ge–O–Cd 133°) and 2 Bi at 2.61 and 2.99 Å", "O5 and O6": "2 Bi at 2.12 to 2.22 Å and 2 Cd (1 at 2.21 to 2.23 and 1 at 2.54 to 2.56 Å)"}, "shortest_distances_of_other_pairs_Å": {"Bi–Cd": 3.5, "Cd–Cd": 3.56, "Bi–Ge": 3.56, "Bi–Bi": 3.58, "Cd–Ge": 3.67}, "lowest_mixture_of_other_formulas": [{"formula": "Bi12GeO20", "space_group": "I23", "share_of_atoms": 0.412, "formation_energy_eV_per_atom": -1.363, "structure_is_from": "the Materials Project"}, {"formula": "Cd2GeO4", "space_group": "Pnma", "share_of_atoms": 0.35, "formation_energy_eV_per_atom": -1.568, "structure_is_from": "the Materials Project"}, {"formula": "Bi4Ge3O12", "space_group": "I-43d", "share_of_atoms": 0.237, "formation_energy_eV_per_atom": -1.602, "structure_is_from": "the Materials Project"}], "energy_above_that_mixture_meV_per_atom": -3}, "structure": {"cell": {"a": 10.227, "b": 5.62, "c": 14.51, "beta": 133.54}, "sites": [["Bi", "4e", 0.1408, 0.2155, 0.25], ["Bi", "4e", 0.3402, 0.7158, 0.232], ["Cd", "4e", 0.3899, 0.7452, -0.0003], ["Ge", "4e", 0.1521, 0.2337, 0.0003], ["O", "4e", 0.0729, 0.6371, 0.6272], ["O", "4e", 0.1772, 0.13, 0.6208], ["O", "4e", 0.1962, 0.066, 0.4314], ["O", "4e", 0.2981, -0.0111, 0.0681], ["O", "4e", 0.3287, 0.5094, 0.3548], ["O", "4e", 0.3794, 0.0112, 0.3505]], "relaxed_in": "r²SCAN", "before_relaxation": {"source": "a calculated one from the Materials Project", "space_group": "P2_1/c", "cell": {"a": 10.365, "b": 5.703, "c": 14.754, "beta": 134.09}, "sites": [["Bi", "4e", 0.1356, 0.2136, 0.2453], ["Bi", "4e", 0.3429, 0.7146, 0.2377], ["Cd", "4e", 0.388, 0.7496, 0.0018], ["Ge", "4e", 0.1544, 0.2453, 0.0018], ["O", "4e", 0.0658, 0.6262, 0.6231], ["O", "4e", 0.174, 0.1258, 0.6212], ["O", "4e", 0.1786, 0.043, 0.4254], ["O", "4e", 0.3235, 0.0241, 0.0803], ["O", "4e", 0.3248, 0.5117, 0.3549], ["O", "4e", 0.3811, 0.0115, 0.3531]]}}, "notes_on_the_results": {"notes": ["DFT reaches this structure both by itself and after a learned potential has taken the relaxation's first steps. No distortion of lower symmetry was looked for, except any that an order of spins or orbitals brings, so the crystal may be unstable against one.", "Through its 5 O, Bi1 shares edges with 2 Bi and 2 Cd, and corners with 1 Cd and 3 Ge. Through its 6 O, Bi2 shares edges with 2 Bi and 2 Cd, and corners with 2 Bi (Bi–O–Bi 93°), 2 Cd and 4 Ge. Through its 6 O, Cd shares edges with 4 Bi and 2 Cd, and corners with 3 Bi and 2 Ge. Through its 4 O, Ge shares corners with 7 Bi and 2 Cd.", "The formation energy is relative to rhombohedral Bi, hcp Cd, diamond Ge and O₂ molecules.", "Another structure of this formula, one from the Materials Project in space group Pbcn, is level with the crystal, and has nearly the same volume.", "The relaxed crystal is itself among the listed phases, one from the Materials Project, and the Materials Project or the COD lists a sample in its space group.", "No moments survive from a start with parallel spins.", "The band gap is direct, at Γ.", "Its band edges weren't searched for again with spin–orbit coupling, so its gap with that may be too wide.", "Without spin–orbit coupling, a wide gap in r²SCAN of an oxide of Bi is typically within about 10% of the measured edge of absorption."]}, "run_times": {"relaxation_and_ground_state": ["The learned potential PET-MAD, first guess at the structure, which DFT may not use (40 atoms): 21 s on 4 vCPUs (AMD EPYC).", "r²SCAN single point, 3 runs (40 atoms): from 20 s to 32 s (both of those: 18 k-points, spin-polarised) on 16 vCPUs, summing to 79 s.", "r²SCAN single point (40 atoms, 12 k-points): 28 s on 4 vCPUs (Intel Xeon).", "r²SCAN relaxation, 2 runs (40 atoms): 23 s (12 k-points, 7 steps) and 39 s (18 k-points, 8 steps) on 16 vCPUs (Intel Xeon).", "r²SCAN single point with band energies, 2 runs (40 atoms, 18 k-points): 17 s (bands at 5 k-points) and 34 s (bands at 44 k-points) on 16 vCPUs (Intel Xeon).", "r²SCAN+SOC single point with band energies (40 atoms, 12 k-points, bands at 11 k-points): 59 s on 16 vCPUs (Intel Xeon).", "Together these used 70 vCPU-minutes."]}}